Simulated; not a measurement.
{"title": "Co-reactant's ligand exchange, on α-cristobalite SiO₂(101) with 4.9 single silanols per nm²: first Al(NMe₂)₃ monomer binds at O–H and loses NMe₂ as HNMe₂; and in this step H₂O replaces the grafted group's NMe₂ with OH, releasing HNMe₂", "sort": "co-reactant's ligand exchange", "process": "Steps of this sort occur in a co-reactant's half-cycle of atomic layer deposition. These molecules and this surface are one of many combinations that were calculated for comparison, and need not be a working process.", "equation": "O–Al(NMe₂)₂* + H₂O → O–Al(NMe₂)(OH)* + HNMe₂", "notation": "A star marks what is bound to the surface. The atoms before a grafted atom count the surface's hydrogens that its ligands have taken, and it may be bonded to more. NMe₂ is dimethylamido.", "surface": "α-cristobalite SiO₂(101) with 4.9 single silanols per nm², carrying the product of O–H* + Al(NMe₂)₃ → O–Al(NMe₂)₂* + HNMe₂. Its Al atom is bonded to one O and one OH of the face's own", "molecules": ["Al(NMe₂)₃, tris(dimethylamido)aluminium", "H₂O, water", "HNMe₂, dimethylamine"], "series": [{"series": "on several surfaces: first Al(NMe₂)₃ monomer binds at X–H and loses NMe₂ as HNMe₂; and in this step H₂O replaces the grafted group's NMe₂ with OH, releasing HNMe₂", "what_changes": "the surface", "here": "α-cristobalite SiO₂(101) with 4.9 single silanols per nm²"}, {"series": "on α-cristobalite SiO₂(101) with 4.9 single silanols per nm²: first M(NMe₂)₃ binds at O–H and loses NMe₂ as HNMe₂; and in this step H₂O replaces the grafted group's NMe₂ with OH, releasing HNMe₂", "what_changes": "the central atom M", "here": "Al"}, {"series": "on α-cristobalite SiO₂(101) with 4.9 single silanols per nm²: first AlL₃ binds at O–H and loses L as HL; and in this step H₂O replaces the grafted group's L with OH, releasing HL", "what_changes": "the ligand L", "here": "NMe₂"}, {"series": "on α-cristobalite SiO₂(101) with 4.9 single silanols per nm²: first Al(NMe₂)₃ monomer binds at O–H and loses NMe₂ as HNMe₂; and in this step HY replaces the grafted group's NMe₂ with Y, releasing HNMe₂", "what_changes": "the molecule HY", "here": "H₂O"}, {"series": "on α-cristobalite SiO₂(101) with 4.9 single silanols per nm²: first Al(NMe₂)₃ monomer binds at O–H and loses NMe₂ as HNMe₂; and in this step H₂O replaces the grafted group's NMe₂ with OH, releasing HNMe₂, with or without a helper, whose own adsorption counts in energies from the gas", "what_changes": "the helping molecule", "here": "none"}], "method": {"slab": "The slab was cut from the bulk crystal, with two sheets of tetrahedra. Its lowest layers are held at the bulk's places, and their cut bonds are capped with H. Its top was annealed with the learned potential PET-MAD-S 1.6, and r²SCAN+rVV10 then chose among several forms. The cell has r²SCAN+rVV10's own lattice constants. For this record DFT relaxed all but the 40 held atoms of the slab's 130 (AlSi₃₂C₄H₂₇N₂O₆₄), in a periodic cell of 12.86 by 12.86 Å at 99° (1.63 nm²) that is 25 Å high. Any DFT that went into making the slab beforehand, as for its lattice constants, was done in our DFT code, another plane-wave PAW code.", "dft": "Plane-wave PAW DFT in VASP 6.6.1, with a cutoff of 500 eV, the Γ point alone, Gaussian smearing of 0.01 eV and a dipole correction. Each gas is one molecule in a box, at the same cutoff. The PAW datasets are VASP's Al, C_GW_new, H_GW, N_GW_new, O_GW_new and Si, whose projectors are applied in real space on slabs. Structures were converged on r²SCAN+rVV10's own forces, to 0.03 eV/Å unless a doubt says otherwise, by our optimiser, in which a learned potential only chooses the next point. Each energy is then a single point from a fresh start, with its total moment held at a whole number. Where a closed shell on a slab had orbitals that polarise easily, or a narrow gap, a start with opposed moments was tried too, and a triplet if that won, if the gap was narrow or, in r²SCAN+rVV10, if one atom had filled and empty levels close together. A molecule with a small gap was tried at other total moments. Other methods began from r²SCAN+rVV10's moments, and on a slab kept an open shell's total. The lowest state is given, and that search can miss a lower one. The values in HSE06-D3(BJ), rev-vdW-DF2 and RPBE are such single points on r²SCAN+rVV10's structures, and not those methods' own minima or saddles. RPBE has no dispersion term, so can put a state that dispersion binds, as it does a large adsorbed molecule, far too high. Short launches in RPBE start each run, seed its spins, and print the charges of r²SCAN+rVV10's orbitals, which they then hold still. Their energies and forces, of which VASP can warn, aren't used.", "search": "Paths were searched with the potential PET-MAD (PET-MAD-S 1.6, learned from r²SCAN without spin), with D3(BJ) added. From 6 choices of reacting atoms it relaxed 224 poses with the bonds half made, tried to climb from 32 of them to saddles, and drove the bonds from 20 other starts, and found 21 paths, repeats included. The choices were of these sorts: at the grafted Al, with the molecule's hydrogen going straight to the NMe₂; at the grafted Al, with the molecule's proton passed on by an OH bonded to one Si; at the grafted Al, with the molecule's proton passed on by an OH bonded to one Al and one Si. A second learned potential made 174 further searches for saddles and relaxed 200 poses of the adsorbed gas. 2 of the lowest paths were then tried in DFT. The record gives one that runs downhill from the gas if there is one, and otherwise the lowest, preferring those without side reactions. Each saddle has a negative curvature in DFT, and was followed down on both sides. A lower path, or another reaction altogether, may exist. Any barrier between the gas and the path's start wasn't searched for in DFT.", "clusters": "A value “on a cluster” is the slab's in HSE06-D3(BJ), plus the named method's less HSE06-D3(BJ)'s on C4H27AlN2O5Si3, which is cut from each structure around the reacting atoms, with H on its 10 cut bonds. A gas is its own cluster. Those runs are PySCF's, all-electron and scalar-relativistic (X2C), with density fitting and no counterpoise correction. The functionals are in x2c-TZVPPall with added diffuse functions, and the VV10 and rVV10 terms are evaluated on densities that were converged without them. Whatever the cluster leaves out, such as most of a molecule's binding by dispersion, stays the hybrid's. As a test of the cut, the change from r²SCAN+rVV10 to HSE06-D3(BJ) in the reaction energy differs by 0.02 eV between cluster and slab, or 1% of that value. In six other cases, ωB97M-V's values on a cluster lay a mean 0.07 eV (6%) from its values on the whole slab in our DFT code, mostly binding more, and 0.19 eV (25%) for one adsorption.", "zero_point_terms": "They are harmonic, from the vibrations of 18 atoms at and around the reacting bonds, with all the others held. Each is for r²SCAN+rVV10's own states, and needn't suit a method whose value is between others. DFT's are from central differences of 0.03 Å, which soften the turning of an X–H, so that a free H₂'s or HF's reads up to about 200i cm⁻¹. "}, "known_errors": ["This sort of step missed our check against measurements. Against 4 measured apparent activation energies, of silanes with silica's OH and of water with Al–CH₃, with zero-point terms added, r²SCAN+rVV10 was off by 0.27 eV on average (31% of their mean size), and too low in 2. On the same structures the error was 0.26 eV (30%) in HSE06-D3(BJ), 0.28 eV (33%) in rev-vdW-DF2, 0.48 eV (56%) in RPBE. Of 5 differences over 0.3 eV between those cases, r²SCAN+rVV10 had the right sign in 3, and was off by 0.45 eV (55%) on average. One reference was measured in supercritical CO₂, and one is our slope through two measured rates. No barrier of a metal precursor, or on a nitride, was checked. As a rough test of energies, one molecule's ligand exchanges in r²SCAN+rVV10 released this share of a whole cycle's measured heat, which includes the film's condensation: 72% for Al₂O₃. These checks, and any counts of repeated searches, are from calculations in our DFT code, another code. On our DFT code's structures for 81 cases, VASP's barriers and energies differed from that code's by a mean 0.016 eV in r²SCAN+rVV10 (1.4% of their mean size), by 0.009 eV or less in HSE06-D3(BJ) and RPBE (under 1%), and by 0.031 eV in rev-vdW-DF2 (3%). In the 38 quickest of 64 cases that were repeated whole, r²SCAN+rVV10's values differed by a median 0.013 eV (1%). But three of those searches ended with another path or site, and had values up to fourfold, or 1.5 eV, apart.", "In 97 random steps of this kind, searched with one potential, a second search with twice the tries found a path more than 0.1 eV lower, or one with no barrier, in 16, where barriers averaged 0.9 eV. Three slower ones hadn't ended, and neither search can find a mechanism that wasn't among its routes.", "In our DFT code, a finer k-mesh moved barriers and reaction energies by under 0.01 eV on average (under 1%), and by 0.17 eV at most.", "Energies are electronic ones, extrapolated to no smearing, with no zero-point, thermal or entropy terms and no spin–orbit coupling. They hold for this slab and coverage, and the slab's size wasn't varied for this case."], "doubts": ["Some of these results are doubtful; see the notes after them."], "reacting_bonds": {"site_and_mechanism": "at the grafted Al, with the molecule's proton passed on by an OH bonded to one Al and one Si", "bonds_to_form": ["Al112–O131", "H132–O104", "H108–N123"], "bonds_to_break": ["O131–H132", "O104–H108"], "bonds_free_to_break_or_stay": ["Al112–N123"]}, "outcome": "One saddle was found on the path.", "values": [{"quantity": "barrier", "definition": "The energy of the saddle less that of the path's start.", "eV": {"r²SCAN+rVV10": 0.01, "HSE06-D3(BJ)": 0.02, "rev-vdW-DF2": 0.01, "RPBE": 0.03, "ωB97M-V on a cluster": 0.05}}, {"quantity": "saddle's energy from the gas", "definition": "The energy of the saddle less that of the reactants apart. It's negative where the saddle lies below the gas's level.", "eV": {"r²SCAN+rVV10": -0.85, "HSE06-D3(BJ)": -0.78, "rev-vdW-DF2": -0.75, "RPBE": -0.39, "ωB97M-V on a cluster": -0.68}}, {"quantity": "reverse barrier", "definition": "The energy of the saddle less that of the path's end.", "eV": {"r²SCAN+rVV10": 0.96, "HSE06-D3(BJ)": 1.01, "rev-vdW-DF2": 0.92, "RPBE": 1.22, "ωB97M-V on a cluster": 1.12}}, {"quantity": "adsorption energy", "definition": "The energy of the path's start less that of the reactants apart. It's negative where the gas binds. The value includes a change of the surface's own, in which O104–Al112 parted. Only places near the reacting sites were searched.", "eV": {"r²SCAN+rVV10": -0.86, "HSE06-D3(BJ)": -0.8, "rev-vdW-DF2": -0.77, "RPBE": -0.42, "ωB97M-V on a cluster": -0.74}}, {"quantity": "reaction energy, with further reactions", "definition": "The energy of the products apart less that of the reactants apart. It's negative where the step releases energy. The surface after was relaxed from this path's end, and may not be in its lowest form. It isn't that of the equation as written, since other bonds have changed too (in the surface after the step, H103–N114 formed).", "eV": {"r²SCAN+rVV10": -2.27, "HSE06-D3(BJ)": -2.22, "rev-vdW-DF2": -2.15, "RPBE": -2.57, "ωB97M-V on a cluster": -2.27}}, {"quantity": "reaction energy to the lowest product found", "definition": "The same equation's energy, to the lowest product of a separate search over sites and conformers, which a learned potential proposed and DFT relaxed. No path to that product was calculated. This case's series take this value. Its route or site, before it relaxed: at the grafted Al, with the molecule's proton passed on by an OH bonded to one Si. In it O105 is bonded to H132 and Si82; Al112 is bonded to O98, O131, N123 and O104; O131 is bonded to H133 and Al112; H132 is bonded to O105.", "eV": {"r²SCAN+rVV10": -0.61, "HSE06-D3(BJ)": -0.55, "rev-vdW-DF2": -0.55, "RPBE": -0.85}, "agreement": "The slab's 3 methods with dispersion agree on the sign, and span 0.06 eV, or 10% of r²SCAN+rVV10's value. RPBE, without dispersion, has the same sign as r²SCAN+rVV10."}, {"quantity": "reaction energy before anything leaves", "definition": "The energy of the path's end less that of the reactants apart.", "eV": {"r²SCAN+rVV10": -1.81, "HSE06-D3(BJ)": -1.8, "rev-vdW-DF2": -1.67, "RPBE": -1.61, "ωB97M-V on a cluster": -1.81}}, {"quantity": "desorption energy of what leaves, with further reactions", "definition": "The energy of the products apart less that of the path's end. It includes the surface's relaxation afterwards, and no barrier to it was searched for. It isn't that of the equation as written, since other bonds have changed too (in the surface after the step, H103–N114 formed).", "eV": {"r²SCAN+rVV10": -0.46, "HSE06-D3(BJ)": -0.42, "rev-vdW-DF2": -0.48, "RPBE": -0.96, "ωB97M-V on a cluster": -0.46}}], "notes": ["No rate is given, since the barrier or the vibrations that were calculated don't support one.", "HSE06-D3(BJ)'s exact exchange is on VASP's coarser grid (PRECFOCK = Fast). "], "states": {"about": "All of these are r²SCAN+rVV10's, unless a key names another method. An atom's number is its place in the cell, and a bonded neighbour is any atom within about 1.3 times the sum of the covalent radii, which at a saddle can be a mere contact. Energies count from the surface before the step, with any arriving gas far away. An imaginary wavenumber is from DFT's curvature along a direction that the optimiser's model gave, so its size is roughly a lower limit. Stiff vibrations are the harmonic ones above 1300 cm⁻¹, of the atoms around the reacting bonds alone. A slab's gap and edges are those of the whole thin slab at its k-points, surface states and underside included, so they aren't the material's own. Where a molecule has no bound empty level, its LUMO is a state of its box. The dipole is the whole cell's, and is positive where its positive end is on top. Bader's charges are from VASP's smooth valence density, in basins that critic2 found, and in tests lay up to 0.23 e from those of our DFT code (about 6% of Si's, and 10% of H's). ", "in_order": [{"state": "the surface before the step", "is": "a minimum", "lengths_Å": {"H108–N123": 2.5, "O104–H108": 0.98, "Al112–N123": 1.85}, "bonded_neighbours_Å": {"O104": "H108 0.98, Si81 1.69, Al112 1.93", "H108": "O104 0.98", "Al112": "O98 1.72, O104 1.93, N114 1.83, N123 1.85", "N123": "C124 1.46, C122 1.46, Al112 1.85"}, "bader_charges_e": {"O104": -1.53, "H108": 0.69, "Al112": 2.44, "N123": -1.45}, "gap_eV": {"r²SCAN+rVV10": 4.16, "HSE06-D3(BJ)": 5.01}, "band_edges_from_the_vacuum_eV": {"r²SCAN+rVV10": {"highest_filled": -5.39, "lowest_empty": -1.24}, "HSE06-D3(BJ)": {"highest_filled": -6.07, "lowest_empty": -1.06}}, "dipole_e_Å": 0.23}, {"state": "the arriving gas", "is": "a molecule of H₂O", "lengths_Å": {"O131–H132": 0.96}, "stiff_vibrations_per_cm": [1629, 3778, 3882], "bonded_neighbours_Å": {"O131": "H132 0.96, H133 0.96", "H132": "O131 0.96"}, "bader_charges_e": {"O131": -1.25, "H132": 0.62}, "homo_lumo_gap_eV": {"r²SCAN+rVV10": 7.19, "HSE06-D3(BJ)": 7.95}}, {"state": "the path's start", "is": "a minimum", "energy_eV": -0.86, "lengths_Å": {"Al112–O131": 1.86, "H132–O104": 1.75, "H108–N123": 1.78, "O131–H132": 0.99, "O104–H108": 1.02, "Al112–N123": 1.83}, "bonded_neighbours_Å": {"O104": "H108 1.02, Si81 1.62", "H108": "O104 1.02", "Al112": "O98 1.72, O131 1.86, N123 1.83, N114 1.84", "N123": "C124 1.46, C122 1.46, Al112 1.83", "O131": "H132 0.99, H133 1.00, Al112 1.86", "H132": "O131 0.99"}, "bader_charges_e": {"O104": -1.51, "H108": 0.67, "Al112": 2.43, "N123": -1.45, "O131": -1.45, "H132": 0.69, "sum over the atoms from the gas": -0.04}, "gap_eV": {"r²SCAN+rVV10": 4.08, "HSE06-D3(BJ)": 4.85}, "dipole_e_Å": 0.36, "other_bonds_since_the_reactants": "O104–Al112 parted"}, {"state": "the saddle", "is": "a saddle", "energy_eV": -0.85, "lengths_Å": {"Al112–O131": 1.86, "H132–O104": 1.68, "H108–N123": 1.51, "O131–H132": 1.0, "O104–H108": 1.1, "Al112–N123": 1.86}, "angles_deg": {"H132–O131–Al112": 109, "N123–Al112–O131": 93, "O131–H132–O104": 149, "H108–O104–H132": 84, "O104–H108–N123": 160, "Al112–N123–H108": 93}, "imaginary_wavenumber_per_cm": 275, "bonded_neighbours_Å": {"O104": "H108 1.10, Si81 1.61", "H108": "O104 1.10", "Al112": "O98 1.71, O131 1.86, N114 1.83, N123 1.86", "N123": "C124 1.47, C122 1.47, Al112 1.86", "O131": "H133 0.99, H132 1.00, Al112 1.86", "H132": "O131 1.00"}, "bader_charges_e": {"O104": -1.51, "H108": 0.62, "Al112": 2.43, "N123": -1.43, "O131": -1.44, "H132": 0.68}, "gap_eV": {"r²SCAN+rVV10": 4.27, "HSE06-D3(BJ)": 5.03}, "dipole_e_Å": 0.47, "other_bonds_since_the_reactants": "O104–Al112 parted"}, {"state": "the path's end", "is": "a minimum", "energy_eV": -1.81, "lengths_Å": {"Al112–O131": 1.75, "H132–O104": 1.01, "H108–N123": 1.03, "O131–H132": 1.6, "O104–H108": 2.37, "Al112–N123": 1.99}, "bonded_neighbours_Å": {"O104": "H132 1.01, Si81 1.61", "H108": "N123 1.03", "Al112": "O98 1.72, O131 1.75, N114 1.79, N123 1.99", "N123": "H108 1.03, C124 1.48, C122 1.48, Al112 1.99", "O131": "H133 0.96, Al112 1.75", "H132": "O104 1.01"}, "bader_charges_e": {"O104": -1.5, "H108": 0.47, "Al112": 2.45, "N123": -1.3, "O131": -1.45, "H132": 0.67}, "gap_eV": {"r²SCAN+rVV10": 3.57, "HSE06-D3(BJ)": 4.32}, "dipole_e_Å": 0.42, "other_bonds_since_the_reactants": "O104–Al112 parted"}, {"state": "the surface after the step", "is": "a minimum", "lengths_Å": {"Al112–O131": 1.74, "H132–O104": 0.99, "O131–H132": 1.79}, "stiff_vibrations_per_cm": [3299, 3856], "bonded_neighbours_Å": {"O104": "H132 0.99, Si81 1.62", "Al112": "O98 1.72, O105 1.73, O131 1.74, N114 1.97", "O131": "H133 0.96, Al112 1.74", "H132": "O104 0.99"}, "bader_charges_e": {"O104": -1.5, "Al112": 2.47, "O131": -1.47, "H132": 0.68}, "gap_eV": {"r²SCAN+rVV10": 6.41, "HSE06-D3(BJ)": 7.35}, "band_edges_from_the_vacuum_eV": {"r²SCAN+rVV10": {"highest_filled": -7.28, "lowest_empty": -0.87}, "HSE06-D3(BJ)": {"highest_filled": -8.14, "lowest_empty": -0.79}}, "dipole_e_Å": 0.67, "other_bonds_since_the_reactants": "O100–H109, H103–N114 and O105–Al112 formed, and O100–H103, O104–Al112 and O105–H109 parted"}, {"state": "the leaving gas", "is": "a molecule of C₂H₇N", "lengths_Å": {"H108–N123": 1.01}, "bonded_neighbours_Å": {"H108": "N123 1.01", "N123": "H108 1.01, C122 1.45, C124 1.45"}, "bader_charges_e": {"H108": 0.4, "N123": -1.14}, "homo_lumo_gap_eV": {"r²SCAN+rVV10": 5.13, "HSE06-D3(BJ)": 5.61}}]}, "structures": {"about": "Positions in Å of the reacting groups and the atoms that hold them, with the vacuum along +z. The slab is periodic in its plane, so two bonded atoms may be printed a cell apart. The minima and saddles are r²SCAN+rVV10's.", "the path's start": "Si81 5.08 12.23 12.81; O98 1.32 11.33 13.75; O104 4.93 11.74 14.34; H108 4.24 11.10 14.75; Al112 1.84 11.85 15.30; N114 0.41 12.78 16.00; C122 2.66 9.18 15.80; N123 3.01 10.60 15.93; C124 3.79 10.81 17.15; H125 2.08 9.01 14.89; H126 2.07 8.83 16.66; H127 3.56 8.56 15.74; H128 4.04 11.86 17.27; H129 4.73 10.24 17.11; H130 3.25 10.48 18.05; O131 3.04 13.28 15.35; H132 3.92 13.01 14.98; H133 2.66 14.08 14.91", "the saddle": "Si81 5.08 12.22 12.83; O98 1.33 11.31 13.76; O104 4.89 11.74 14.35; H108 4.16 11.09 14.86; Al112 1.86 11.86 15.29; N114 0.43 12.71 16.06; C122 2.79 9.20 15.73; N123 3.13 10.62 15.86; C124 3.85 10.84 17.12; H125 2.28 9.01 14.79; H126 2.13 8.87 16.55; H127 3.69 8.58 15.75; H128 4.11 11.90 17.24; H129 4.78 10.26 17.14; H130 3.25 10.54 17.99; O131 3.05 13.28 15.34; H132 3.93 12.98 14.95; H133 2.68 14.09 14.91", "the path's end": "Si81 5.09 12.27 12.81; O98 1.23 11.25 13.78; O104 4.88 11.61 14.26; H108 3.45 9.84 14.92; Al112 1.73 11.54 15.39; N114 0.31 11.76 16.47; C122 1.96 8.69 15.72; N123 2.81 9.90 15.72; C124 3.64 9.96 16.94; H125 1.36 8.66 14.80; H126 1.29 8.73 16.58; H127 2.58 7.79 15.77; H128 4.32 10.81 16.87; H129 4.22 9.04 17.05; H130 2.99 10.09 17.81; O131 3.00 12.72 15.65; H132 4.25 12.13 14.85; H133 2.78 13.62 15.39"}, "notes_on_the_results": {"doubts": ["What leaves is still bonded at the path's end (Al112–N123), yet its leaving costs little or nothing. The surface's rearrangement afterwards probably hides that cost, so the desorption energy and the largest rise may be far too low.", "By the surface after the step, O100–H109 and H103–N114 formed, and O100–H103 and O105–H109 parted too. The equation doesn't show that, and the energies include it.", "One of the potential's lowest adsorbed complexes reacted as DFT relaxed it, by this step or another, so there may be a way with no barrier, or a deeper well before the saddle."]}, "run_times": ["search for the lowest product with the learned potential PET-MAD and D3(BJ), 2 runs (133 to 140 atoms): 679 to 699 s each on 16 vCPUs (AMD EPYC).", "first guesses at the step's saddles with the learned potential PET-MAD and D3(BJ), 2 runs (133 to 140 atoms): 407 to 720 s each on 16 vCPUs (AMD EPYC, Intel Xeon).", "relaxations with a learned potential, and not DFT, 3 runs (123 to 133 atoms): 28 to 66 s each on one shared H100.", "checks of the proposed structures with the learned potential PET-MAD and D3(BJ), 3 runs (133 to 140 atoms): 135 to 478 s each on 8 vCPUs (AMD EPYC, Intel Xeon).", "search for the step's paths with the learned potential PET-MAD and D3(BJ) (133 atoms): 6,479 s on 16 vCPUs (AMD EPYC).", "searches for saddles and their ends with a learned potential, and not DFT, 3 runs (133 atoms): 42 to 176 s each on one shared H100.", "single points of a molecule or a capped cluster in HSE06-D3(BJ), ωB97M-V, r²SCAN+rVV10, in a triple-zeta basis, in PySCF, 5 runs (32 to 42 atoms): 301 to 725 s each on 16 vCPUs (AMD EPYC, Intel Xeon).", "single points of a molecule or a capped cluster in HSE06-D3(BJ), ωB97M-V, r²SCAN+rVV10, in a triple-zeta basis, in PySCF, 2 runs (3 to 10 atoms): 15 to 28 s each on 8 vCPUs (AMD EPYC)."]}